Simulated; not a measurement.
{"formula": "BaSrPdO3", "space_group": "C2/m", "property": "spin–orbit splittings at the band edges", "method": {"name": "r²SCAN with spin–orbit coupling", "program": "dft", "known_error": "In our tests on 11 semiconductors with no atom heavier than tellurium, r²SCAN's split-off energies were typically 5% under the measured ones (in Carrier and Wei, arXiv:cond-mat/0403409), while its gaps are usually too narrow, and its spin splittings have had only one test against measurement (Sakano et al., arXiv:1205.3005)."}, "notes": ["The bands, and so the gap, were made self-consistent with spin–orbit coupling, with no atom moved.", "The crystal has an inversion, which with time reversal keeps every level twofold, so no band's spins are split.", "Coordinates of k are in the reciprocal axes of the conventional cell."], "caution": "The crystal's structure or ground state is in some doubt; see the notes after the results.", "values": {"r²SCAN_gap_without_the_coupling_eV": 0.55, "r²SCAN_gap_with_the_coupling_eV": 0.56, "valence_top_at": "zone-boundary point k = (0.5, 0.5, 0)", "conduction_bottom_at": "zone-boundary point k = (1, 0, 0)", "valence_spin_splitting_meV": 0, "valence_spin_splitting_coefficient_α_eV_Å": 0, "conduction_spin_splitting_meV": 0, "conduction_spin_splitting_coefficient_α_eV_Å": 0}, "structure": {"cell": {"a": 13.551, "b": 4.036, "c": 7.42, "beta": 105.82}, "sites": [["Ba", "4i", 0.1448, 0, 0.0749], ["Sr", "4i", 0.1473, 0, 0.5712], ["Pd", "4i", 0.4994, 0, 0.7402], ["O", "4i", 0.0005, 0, 0.7221], ["O", "4i", 0.3412, 0, 0.6598], ["O", "4i", 0.3433, 0, 0.1838]], "relaxed_in": "r²SCAN", "starting_structure": "a calculated one from the Alexandria database"}, "ground_state": {"method": "r²SCAN", "program": "dft", "energy_above_hull_meV_per_atom": 3, "magnetic_order": "none"}, "notes_on_the_results": {"notes": ["Without the coupling, neither edge is a threefold level that lies clear of the other bands, so no split-off energy is given.", "The remaining notes are on the crystal's structure and ground state.", "In our tests on compounds of Rh, Ir, Pd, Pt or Au with oxygen or a halogen, so narrow a gap in r²SCAN was typically 45 to 65% narrower than HSE06's, which may itself be too wide."]}, "run_times": {"this_property": ["r²SCAN+SOC single point with band energies (12 atoms, 80 k-points, with a search for the band edges over many further k-points): 22 s on 16 vCPUs (AMD EPYC)."]}}